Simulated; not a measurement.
{"formula": "Ag6SeF12", "space_group": "R-3", "property": "phonon spectrum", "method": {"name": "harmonic phonons by finite displacements in r²SCAN", "program": "Our DFT code for the forces and phonopy 4.13 for the interpolation, with our own scripts for the force constants and sums", "known_error": "In our tests of r²SCAN, 11 of 136 crystals with a measured structure had an imaginary mode, and in 7 crystals whose lowest mode was at 20i to 73i cm⁻¹, VASP's lay within 9 cm⁻¹ of it."}, "notes": ["The force constants are from frozen waves at 4 distinct wavevectors, on a superlattice that is at least 13 Å across.", "The electrons are smeared by 0.15 eV, which weakens any anomaly that comes from the Fermi surface.", "The zone's boundary is listed only where a wave doubles the cell.", "The k-points can move a metal's low modes far: in our tests a denser mesh raised one by half in one metal, and made a large imaginary one real in another.", "The spectrum is that of this magnetic state, and weak moments that the real metal lacks could hide an instability.", "The dispersion's lines are in the reciprocal axes of the conventional cell, and run from Γ up to the wave that doubles the primitive cell. A point with * is interpolated, which is least sure for the lowest branches, and can make a real mode imaginary.", "A negative frequency is an imaginary one.", "Wavevectors q are in the reciprocal axes of the conventional cell. After ≡ comes the shortest equivalent one.", "The remaining notes are on the crystal's structure and ground state.", "Without a U, r²SCAN can turn an insulating oxide or halide with moments into a metal.", "r²SCAN can give a metal moments that are too large, or that the real one lacks, and can choose the wrong order."], "caution": "Some of these results are doubtful; see the notes after them.", "structure": {"cell": {"a": 10.117, "c": 9.658}, "sites": [["Ag", "18f", 0.0401, 0.2476, 0.6475], ["Se", "3a", 0, 0, 0], ["F", "18f", 0.0191, 0.2325, 0.3997], ["F", "18f", 0.0569, 0.1792, 0.8866]], "relaxed_in": "r²SCAN", "starting_structure": "a calculated one from the Open Quantum Materials Database"}, "values": {"has_imaginary_modes": true, "most_imaginary_frequency_cm-1": -132, "most_imaginary_at": "Γ", "highest_frequency_cm-1": 486, "optical_frequencies_at_gamma_cm-1": [-132, -103, -103, 49, 53, 53, 54, 65, 65, 66, 66, 70, 73, 80, 80, 90, 90, 104, 106, 111, 111, 123, 123, 125, 126, 126, 131, 157, 159, 159, 168, 175, 175, 184, 199, 199, 215, 216, 216, 220, 220, 245, 251, 292, 292, 326, 326, 335, 335, 345, 369, 378, 378, 486], "frequencies_at_zone_boundary_cm-1": {"q = (1/2, 0, 1/2)": [-127, -100, -56, 32, 33, 42, 43, 48, 54, 60, 61, 63, 67, 70, 71, 74, 79, 84, 91, 93, 96, 98, 104, 110, 118, 119, 128, 134, 149, 151, 152, 159, 162, 164, 175, 185, 186, 188, 201, 206, 206, 210, 213, 228, 236, 255, 283, 296, 328, 336, 342, 348, 355, 363, 365, 379, 484], "q = (0, 1/2, 1)": [-114, -82, -29, 30, 40, 41, 45, 50, 50, 54, 63, 64, 70, 71, 75, 79, 80, 82, 93, 97, 98, 102, 105, 115, 118, 125, 127, 135, 139, 149, 152, 158, 162, 170, 182, 183, 184, 189, 194, 207, 207, 209, 212, 225, 226, 265, 290, 297, 332, 336, 351, 355, 356, 356, 370, 372, 483], "q = (0, 0, 3/2) ≡ (0, 1, 1/2)": [-100, 15, 15, 38, 40, 43, 43, 48, 48, 59, 61, 65, 65, 69, 69, 72, 83, 83, 91, 91, 97, 112, 112, 116, 117, 126, 126, 147, 147, 153, 154, 161, 161, 169, 169, 169, 190, 190, 195, 206, 206, 207, 214, 214, 219, 274, 305, 305, 332, 332, 353, 353, 356, 356, 369, 379, 480]}, "dispersion_cm-1": {"(ζ, 0, 0)": {"ζ = 0": [-132, -103, -103, 0, 0, 0, 49, 53, 53, 54, 65, 65, 66, 66, 70, 73, 80, 80, 90, 90, 104, 106, 111, 111, 123, 123, 125, 126, 126, 131, 157, 159, 159, 168, 175, 175, 184, 199, 199, 215, 216, 216, 220, 220, 245, 251, 292, 292, 326, 326, 335, 335, 345, 369, 378, 378, 486], "ζ = 3/4*": [-101, -74, -48, 32, 35, 39, 42, 51, 56, 57, 60, 64, 66, 70, 73, 77, 79, 84, 91, 96, 98, 103, 109, 112, 119, 124, 128, 133, 142, 146, 151, 159, 162, 170, 178, 182, 187, 189, 194, 206, 208, 208, 212, 220, 229, 268, 294, 299, 333, 337, 341, 345, 360, 364, 371, 374, 483], "ζ = 3/2": [-114, -82, -29, 30, 40, 41, 45, 50, 50, 54, 63, 64, 70, 71, 75, 79, 80, 82, 93, 97, 98, 102, 105, 115, 118, 125, 127, 135, 139, 149, 152, 158, 162, 170, 182, 183, 184, 189, 194, 207, 207, 209, 212, 225, 226, 265, 290, 297, 332, 336, 351, 355, 356, 356, 370, 372, 483]}, "(ζ, ζ, 0)": {"ζ = 0": [-132, -103, -103, 0, 0, 0, 49, 53, 53, 54, 65, 65, 66, 66, 70, 73, 80, 80, 90, 90, 104, 106, 111, 111, 123, 123, 125, 126, 126, 131, 157, 159, 159, 168, 175, 175, 184, 199, 199, 215, 216, 216, 220, 220, 245, 251, 292, 292, 326, 326, 335, 335, 345, 369, 378, 378, 486], "ζ = 1/3*": [-116, -88, -48, 28, 29, 43, 45, 50, 54, 57, 61, 64, 67, 70, 74, 75, 79, 83, 86, 96, 97, 103, 109, 115, 119, 122, 126, 129, 139, 143, 151, 162, 166, 168, 180, 182, 186, 192, 196, 205, 209, 210, 214, 224, 232, 261, 288, 293, 332, 342, 344, 349, 352, 357, 374, 375, 484], "ζ = 1/2": [-114, -82, -29, 30, 40, 41, 45, 50, 50, 54, 63, 64, 70, 71, 75, 79, 80, 82, 93, 97, 98, 102, 105, 115, 118, 125, 127, 135, 139, 149, 152, 158, 162, 170, 182, 183, 184, 189, 194, 207, 207, 209, 212, 225, 226, 265, 290, 297, 332, 336, 351, 355, 356, 356, 370, 372, 483]}, "(0, 0, ζ)": {"ζ = 0": [-132, -103, -103, 0, 0, 0, 49, 53, 53, 54, 65, 65, 66, 66, 70, 73, 80, 80, 90, 90, 104, 106, 111, 111, 123, 123, 125, 126, 126, 131, 157, 159, 159, 168, 175, 175, 184, 199, 199, 215, 216, 216, 220, 220, 245, 251, 292, 292, 326, 326, 335, 335, 345, 369, 378, 378, 486], "ζ = 3/4*": [-101, -75, -75, 30, 30, 40, 49, 49, 52, 59, 59, 62, 66, 66, 70, 80, 80, 82, 96, 99, 99, 106, 111, 111, 114, 122, 122, 137, 137, 147, 153, 158, 158, 172, 180, 180, 184, 192, 192, 203, 210, 210, 215, 215, 234, 268, 297, 297, 329, 329, 340, 340, 355, 371, 373, 373, 484], "ζ = 3/2": [-100, 15, 15, 38, 40, 43, 43, 48, 48, 59, 61, 65, 65, 69, 69, 72, 83, 83, 91, 91, 97, 112, 112, 116, 117, 126, 126, 147, 147, 153, 154, 161, 161, 169, 169, 169, 190, 190, 195, 206, 206, 207, 214, 214, 219, 274, 305, 305, 332, 332, 353, 353, 356, 356, 369, 379, 480]}}, "density_of_states": {"bin_width_cm-1": 25, "percent_of_modes": [1, 7, 14, 9, 9, 6, 8, 8, 9, 2, 2, 3, 0, 7, 5, 2, 0, 0, 0, 2], "percent_imaginary": 5.2}, "mean_frequency_cm-1": null, "zero_point_energy_meV_per_atom": null, "vibrational_entropy_J_per_K_mol_atoms": null, "isochoric_heat_capacity_J_per_K_mol_atoms": null}, "ground_state": {"method": "r²SCAN", "program": "our DFT code", "energy_above_hull_meV_per_atom": 32, "magnetic_order": "ferromagnetic"}, "notes_on_the_results": {"notes": ["The imaginary modes weren't calculated again with more k-points, although too few can make one where the bands are steep.", "There are imaginary modes at 4 of the 4 wavevectors that were calculated. The lowest calculated mode is 132i cm⁻¹ at Γ. It has 95% of its kinetic energy on F, and moves the atoms mostly perpendicular to c. F moves furthest. So in r²SCAN the crystal would distort at 0 K, but that functional can invent such a mode in a magnetic metal. In our test it gave a stable ferromagnet (hcp Co) a mode of about 250i cm⁻¹ in two codes, where PBEsol has a real one at 266 cm⁻¹.", "The sums over the modes don't count as values, since they need every mode to be real. With every imaginary mode, which is 5.2% of all, taken as a real one of the same size, the sums over the zone give a mean frequency of 167 cm⁻¹, a zero-point energy of 31.1 meV per atom, and at 298 K an entropy of 36.9 and a heat capacity of 23.2 J/(K·mol of atoms). The lowest gap in the spectrum runs from 274 to 283 cm⁻¹.", "It's calculated as a metal, without LO–TO splitting, so if the real crystal has a gap, the top of each band of modes may be too low.", "The forces are those of its calculated ferromagnetic order at 0 K.", "The remaining notes are on the crystal's structure and ground state.", "The ground state's Fermi level lies about 0.3 eV below a gap of about 2.1 eV, with 2 holes between them for every 19 atoms."]}, "run_times": {"this_property": ["Our DFT code, r²SCAN single point, 92 runs (spin-polarised): from 20 s (19 atoms, 160 k-points) to 3.1 min (38 atoms, 80 k-points) on 16 vCPUs, summing to 2.4 h.", "phonopy, phonon spectrum and thermal properties from given force constants (19 atoms): 2 s on 4 vCPUs (AMD EPYC).", "phonopy, phonon density of states from given force constants (19 atoms): 2 s on 4 vCPUs (AMD EPYC).", "phonopy, phonon dispersion from given force constants (19 atoms): 2 s on 4 vCPUs (AMD EPYC).", "Together these used 39 vCPU-hours."]}}